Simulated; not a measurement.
{"formula": "Ca2Cu5Zn4", "space_group": "Fmmm", "property": "optical response and colour of a metal", "method": {"name": "r²SCAN", "program": "dft", "known_error": "In our tests on 21 metals, its reflectance near 633 nm missed the measured one by 4 percentage points in the median, but by 19 to 28 in copper, TiN and AuAl₂, and in an earlier test by 38 in VN."}, "notes": ["The spectrum is that of independent particles, without local fields or spin–orbit coupling. The free electrons' damping isn't calculated, but taken as 0.1 eV. The transitions between bands are smeared by 0.1 eV, and their lifetimes, which would smooth peaks and dips, are left out.", "A reflectance is a flat surface's at normal incidence, and the colour is that of its mirror reflection in daylight. They and ε are means over polarisations. The film is free-standing and has that mean ε, and the sunlight is AM1.5G. The sphere is far smaller than the wavelength, and a value for a range is a mean over photon energy.", "r²SCAN puts the filled d bands of Cu too high, so any transitions from them begin too low, in a true metal by some tenths of an eV.", "The lowest plasmon is taken as the first energy at which ε₁ rises through zero with an ε₂ under 2, or under 5 if that zero is sharp. The strongest peak of energy loss can lie far higher. Over 8 eV ε₁ often grazes zero, so the plasmon can be many eV wide, and another zero could have counted. Its energy hasn't been tested against measurement."], "structure": {"cell": {"a": 5.283, "b": 8.974, "c": 15.463}, "sites": [["Ca", "8i", 0, 0, 0.3637], ["Cu", "4a", 0, 0, 0], ["Cu", "8e", 0.25, 0.25, 0], ["Cu", "8f", 0.25, 0.25, 0.25], ["Zn", "16m", 0, 0.1602, 0.1278]], "relaxed_in": "r²SCAN", "starting_structure": "a calculated one from the Alexandria database"}, "values": {"unscreened_plasma_energy_of_free_electrons_eV": 5.16, "least_unscreened_plasma_energy_over_polarisations_eV": 4.67, "polarisation_of_plasmon_and_onset": "along c", "lowest_plasmon_eV": 11.07, "interband_onset_eV": null, "reflectance_percent": {"450 nm": 60, "550 nm": 71, "633 nm": 74, "650 nm": 74}, "permittivity_at_633_nm": {"ε1": -14, "ε2": 11}, "interband_ε2": {"0.5 eV": 103, "0.75 eV": 67, "1 eV": 38, "1.25 eV": 21, "1.5 eV": 15, "2 eV": 10, "3 eV": 5.8, "5 eV": 4.6}, "plasmonic_quality_−ε1/ε2_at_633_nm": 1.3, "colour_CIELAB": {"L*": 87, "a*": 0, "b*": 9, "C*": 9}, "sunlight_absorbed_by_an_opaque_piece_percent": 26, "daylight_through_a_10_nm_film_percent": 39, "width_of_hyperbolic_range_eV": 0.0, "absorption_of_a_small_sphere_in_water_um2_per_um3": {"400 to 700 nm": 26, "700 to 1350 nm": 3.8}, "mean_interband_ε2_from_800_to_2500_nm": 44}, "ground_state": {"method": "r²SCAN", "program": "dft", "energy_above_hull_meV_per_atom": 48, "magnetic_order": "none"}, "notes_on_the_results": {"notes": ["The free electrons' plasma energy is 5.16 eV (4.7 along a, 4.7 along b and 6.0 along c). The plasmon is given for light polarised along c, where the crystal conducts best. With the transitions between bands, the lowest plasmon lies at 11.07 eV, where that polarisation's ε₁ rises through zero and ε₂, with the free electrons' part, is 1.0.", "For light polarised along c, the ε₂ of the transitions between bands is already over 1 at 0.3 eV, the lowest energy that is looked at, so no onset is given. A clear window, in which it stays under 1 just above the plasmon, is looked for only where the plasmon lies under 5 eV.", "At 633 nm, by axis, ε is −11 + 15i along a, −8.9 + 12i along b and −22 + 6.0i along c. Depending on the polarisation, it reflects 66% along a, 64% along b and 90% along c, a contrast of 26 points.", "The absorption of a small sphere of it in water has no strong, clear peak between 0.5 and 5 eV, but rises to 113 μm² per μm³ by 5 eV. The sphere's plasmon needs ε₁ near −3.5 and a small ε₂."]}, "run_times": {"this_property": ["r²SCAN single point with independent-particle optics (11 atoms, 375 k-points, 148 bands, k·p interpolation between the k-points): 4.3 min on 4 vCPUs (Intel Xeon)."]}}